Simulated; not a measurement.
{"formula": "NdVO4", "space_group": "I4_1/amd", "property": "a calculation that gave no result", "of": "the paramagnet's gap, local moments and mass enhancement, from its d electrons' repulsion", "method": {"name": "DFT+DMFT, starting from the crystal as relaxed in r²SCAN", "program": "Quantum ESPRESSO 7.5", "settings": {"double_counting": "following", "kelvin": 600, "anion_u": true}, "in_general": "Dynamical mean-field theory solves open d shells' density–density repulsion by quantum Monte Carlo, without magnetic order, spin–orbit coupling or correlations between atoms. It starts from DFT, with a fixed U lowering anions' p levels. U is from linear response (±0.5 eV), and J 70% of the atom's. Gaps are mostly within 1 eV of measurement (Fe₂O₃'s is nearly doubled), γ within about threefold. Some Mott insulators stay metallic. Its bands are r²SCAN's, or PBEsol's if that loop fails, lets a d count run away or loses a high spin. In our tests its gaps on r²SCAN's and PBEsol's bands differed by up to about 0.8 eV, either way. On r²SCAN's its γ was lower in 9 of 10 metals, typically by 15%, and so further below measurement in 8. On r²SCAN's bands over a third of the high-spin oxides of Mn, Fe and Co didn't settle, and so got no values. On PBEsol's, the fluoride MnF₂'s gap is 2 to 4 eV too narrow. Quantum ESPRESSO gives the bands and U. TRIQS gives the orbitals and lattice sums, and w2dynamics the Monte Carlo, which TRIQS repeats. Our own scripts run the loop, fit the self-energy, and derive gaps, masses and γ.", "caveats": ["Our PAW files hold the 4f electrons of Nd in the core, as those of a trivalent ion, so its 4f moments and levels are left out unless a method treats that shell by name."]}, "notes": ["Its times may leave out other runs that it had begun."], "structure": {"origin_choice": 2, "cell": {"a": 7.362, "c": 6.437}, "sites": [["Nd", "4a", 0, 0.75, 0.125], ["V", "4b", 0, 0.25, 0.375], ["O", "16h", 0, 0.0708, 0.2062]], "relaxed_in": "r²SCAN", "starting_structure": "a measured one from the Crystallography Open Database"}, "notes_on_the_results": {"notes": ["In PBEsol without spin, the d shell of V has under 0.25 states in the nearest 1.5 eV of the filled bands or of the empty ones. That is this method's cut-off, so it finds no open shell to correlate."]}, "run_times": {"this_calculation": ["Quantum ESPRESSO, PBEsol ground state with its orbital projections (12 atoms): 21 s on 16 vCPUs (Intel Xeon)."]}}